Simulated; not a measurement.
{"formula": "UWB4", "space_group": "Cmmm", "property": "relaxed structure and formation energy", "method": {"name": "r²SCAN", "program": "dft", "known_error": "On compounds of Pa to Cm in our tests, with or without rVV10, it missed over 50 measured formation enthalpies by 0.07 to 0.08 eV per atom and 147 volumes by 2.2% on average."}, "notes": ["A learned potential took the relaxation's first steps, and DFT finished it. No distortion of lower symmetry was looked for, except any that an order of spins or orbitals brings, so the crystal may be unstable against one.", "The values with spin–orbit coupling rest on a further run, with no atom moved and the spins started along c. All the others leave it out. With Pa to Cm we haven't tested the coupling's effect on the formation energy, which can differ much between functionals.", "The hull is built from a list of measured and predicted phases of these elements, in the same method. Most of those were relaxed by a learned potential and then loosely by DFT, which in a few left the potential's cell as it was.", "In our tests the cohesive energies of 22 transition metals missed by 0.4 eV per atom on average, and a compound carries its elements' errors in proportion.", "In our tests the cohesive energies of Th to Cm missed by up to 1 eV per atom.", "The states at the Fermi level are averaged over about 0.1 eV.", "A label such as B1 counts that element's sites, in the structure's order.", "A partly filled 5f shell has several states in r²SCAN, and a calculation can end in one that is up to 0.1 eV per atom above the lowest, with another gap and another ranking of the magnetic orders. In our tests, r²SCAN's volumes for metals with moments on uranium ran from 4% too small to 7% too large.", "The moments on uranium are the spins alone, without the orbital moment, which opposes the spin and is usually as large or larger. The real moments on uranium, and their order, may be quite different, and in many such metals they vanish.", "Uranium has no stable isotope, so this crystal is radioactive.", "DFT can miss strong correlation in the 5f bands of uranium, so the real states at the Fermi level may be quite different.", "r²SCAN can give a metal moments that are too large, or that the real one lacks, and can choose the wrong order."], "structure": {"cell": {"a": 7.361, "b": 9.427, "c": 3.66}, "sites": [["U", "4i", 0, 0.2001, 0], ["W", "4g", 0.3216, 0, 0], ["B", "4h", 0.1208, 0, 0.5], ["B", "4j", 0, 0.4065, 0.5], ["B", "8q", 0.2249, 0.3415, 0.5]], "relaxed_in": "r²SCAN", "before_relaxation": {"source": "a calculated one from the Materials Project", "space_group": "Cmmm", "cell": {"a": 7.362, "b": 9.425, "c": 3.662}, "sites": [["U", "4i", 0, 0.1996, 0], ["W", "4g", 0.3213, 0, 0], ["B", "4h", 0.121, 0, 0.5], ["B", "4j", 0, 0.4067, 0.5], ["B", "8q", 0.2246, 0.3413, 0.5]]}}, "values": {"formation_energy_eV_per_atom": -0.543, "energy_above_hull_meV_per_atom": 0, "cohesive_energy_eV_per_atom": 6.91, "band_gap_eV": 0.0, "states_at_fermi_level_per_eV_per_atom": 0.38, "unenhanced_sommerfeld_coefficient_mJ_per_K2_per_mol_of_atoms": 0.89, "density_g_per_cm3": 12.17, "volume_Å3_per_atom": 10.58, "magnetic_order": "antiferromagnetic", "kind_of_order_is_decided_in_this_method": true, "net_moment_μB_per_formula_unit": 0.0, "formation_energy_with_spin_orbit_eV_per_atom": -0.559, "band_gap_with_spin_orbit_eV": 0.0, "states_at_fermi_level_with_spin_orbit_per_eV_per_atom": 0.4, "dimensions_of_bonding": 3, "is_polar": false, "nearest_neighbours_Å": {"B–B": 1.76, "W–B": 2.35, "U–B": 2.67}, "neighbours": {"U": "14 B at 2.67 to 2.80 Å, 4 W (2 at 3.03 and 2 at 3.12 Å) and 5 U (2 at 3.66, 1 at 3.77 and 2 at 3.80 Å)", "W": "10 B (2 at 2.35, 4 at 2.39 and 4 at 2.42 Å), 1 W at 2.63 Å and 4 U (2 at 3.03 and 2 at 3.12 Å)", "B1": "3 B (1 at 1.78 and 2 at 1.88 Å), 2 W at 2.35 Å and 4 U at 2.77 Å", "B2": "3 B (1 at 1.76 and 2 at 1.77 Å), 4 W at 2.42 Å and 2 U at 2.67 Å", "B3": "3 B (1 at 1.76, 1 at 1.77 and 1 at 1.88 Å), 2 W at 2.39 Å and 4 U (2 at 2.76 and 2 at 2.80 Å)"}, "lowest_mixture_of_other_formulas": [{"formula": "U2WB6", "space_group": "Pbam", "share_of_atoms": 0.5, "formation_energy_eV_per_atom": -0.575, "structure_is_from": "the Materials Project"}, {"formula": "UB4", "space_group": "P4/mbm", "share_of_atoms": 0.278, "formation_energy_eV_per_atom": -0.564, "structure_is_from": "the Materials Project"}, {"formula": "WB", "space_group": "I4_1/amd", "share_of_atoms": 0.222, "formation_energy_eV_per_atom": -0.379, "structure_is_from": "the Materials Project"}], "energy_above_that_mixture_meV_per_atom": -14}, "notes_on_the_results": {"notes": ["The formation energy is relative to α-U, bcc W and α-rhombohedral B.", "Another structure of this formula, one from the Materials Project in space group Pbam, is level with the crystal, and has nearly the same volume.", "The relaxed crystal is itself among the listed phases, one from the Materials Project, and the Materials Project or the COD lists a sample in its space group."]}, "run_times": {"relaxation_and_ground_state": ["r²SCAN single point, 4 runs (12 atoms): from 25 s (336 k-points, light settings) to 1.9 min (336 k-points, spin-polarised, light settings) on 4 vCPUs, summing to 3.8 min.", "r²SCAN single point, 16 runs (spin-polarised): from 28 s (24 atoms, 192 k-points, light settings) to 85 s (24 atoms, 384 k-points) on 16 vCPUs, summing to 13 min.", "r²SCAN relaxation, 4 runs (spin-polarised): from 2.1 min (12 atoms, 300 k-points, 8 steps) to 3.5 min (24 atoms, 144 k-points, 6 steps) on 16 vCPUs, summing to 11 min.", "r²SCAN single point with band energies (24 atoms, 384 k-points, bands at 172 k-points, spin-polarised): 1.9 min on 16 vCPUs (AMD EPYC).", "r²SCAN single point with density of states (24 atoms, 64 k-points, 512-point k-mesh for the density of states, spin-polarised): 38 s on 16 vCPUs (AMD EPYC).", "r²SCAN+SOC single point with density of states (24 atoms, 64 k-points, 512-point k-mesh for the density of states): 8.5 min on 16 vCPUs (AMD EPYC).", "Together these used 9.4 vCPU-hours."]}}